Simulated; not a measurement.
{"formula": "UGa3", "space_group": "Pm-3m", "property": "relaxed structure and formation energy", "method": {"name": "r²SCAN", "program": "dft", "known_error": "On compounds of Pa to Cm in our tests, with or without rVV10, it missed over 50 measured formation enthalpies by 0.07 to 0.08 eV per atom and 147 volumes by 2.2% on average."}, "notes": ["A learned potential took the relaxation's first steps, and DFT finished it. No distortion of lower symmetry was looked for, except any that an order of spins or orbitals brings, so the crystal may be unstable against one.", "The values with spin–orbit coupling rest on a further run, with no atom moved and the spins started along c. All the others leave it out. With Pa to Cm we haven't tested the coupling's effect on the formation energy, which can differ much between functionals.", "The hull is built from a list of measured and predicted phases of these elements, in the same method. Most of those were relaxed by a learned potential and then loosely by DFT, which in a few left the potential's cell as it was.", "In our tests the cohesive energies of Th to Cm missed by up to 1 eV per atom.", "The states at the Fermi level are averaged over about 0.1 eV.", "A partly filled 5f shell has several states in r²SCAN, and a calculation can end in one that is up to 0.1 eV per atom above the lowest, with another gap and another ranking of the magnetic orders. In our tests, r²SCAN's volumes for metals with moments on uranium ran from 4% too small to 7% too large.", "The moments on uranium are the spins alone, without the orbital moment, which opposes the spin and is usually as large or larger. The real moments on uranium, and their order, may be quite different, and in many such metals they vanish.", "Uranium has no stable isotope, so this crystal is radioactive.", "DFT can miss strong correlation in the 5f bands of uranium, so the real states at the Fermi level may be quite different.", "r²SCAN can give a metal moments that are too large, or that the real one lacks, and can choose the wrong order."], "caution": "Some of these results are doubtful; see the notes after them.", "values": {"formation_energy_eV_per_atom": -0.397, "energy_above_hull_meV_per_atom": 0, "cohesive_energy_eV_per_atom": 3.89, "band_gap_eV": 0.0, "states_at_fermi_level_per_eV_per_atom": 0.41, "unenhanced_sommerfeld_coefficient_mJ_per_K2_per_mol_of_atoms": 0.97, "density_g_per_cm3": 9.63, "volume_Å3_per_atom": 19.27, "magnetic_order": "antiferromagnetic", "kind_of_order_is_decided_in_this_method": true, "net_moment_μB_per_formula_unit": 0.0, "formation_energy_with_spin_orbit_eV_per_atom": -0.399, "band_gap_with_spin_orbit_eV": 0.0, "states_at_fermi_level_with_spin_orbit_per_eV_per_atom": 0.46, "dimensions_of_bonding": 3, "is_polar": false, "nearest_neighbours_Å": {"U–Ga": 3.01}, "neighbours": {"U": "12 Ga at 3.01 Å [cuboctahedron]", "Ga": "4 U at 3.01 Å and 8 Ga at 3.01 Å [cuboctahedron]"}, "lowest_mixture_of_other_formulas": [{"formula": "UGa4", "space_group": "Imma", "share_of_atoms": 0.625, "formation_energy_eV_per_atom": -0.299, "structure_is_by_analogy": true}, {"formula": "UGa2", "space_group": "P6/mmm", "share_of_atoms": 0.375, "formation_energy_eV_per_atom": -0.388, "structure_is_from": "the Materials Project"}], "energy_above_that_mixture_meV_per_atom": -65}, "measured": ["Measured at an unlisted temperature: a = 4.247 Å (Ott et al., Physical Review B 31, 1329, 1985; COD 1523639). The relaxed volume is 0.6% larger.", "The measured enthalpy of formation is −0.397 ± 0.046 eV per atom, at 298 K, by liquid gallium solution calorimetry, taken here to be of the form with space group Pm-3m (Reddy et al., Journal of Alloys and Compounds, 1998).", "The measured magnetic order is antiferromagnetic, of type II, k = (1/2, 1/2, 1/2), at low temperature (quoted by Fujimori et al., arXiv:1709.06235, 2017).", "The measured ordered moment of its U atoms is 0.7 μB (quoted by Coad et al., Physica B: Condensed Matter, 2000). In U the orbital moment opposes the spin and is often the larger, so the measured moment can't be compared with a calculated spin, and any nearness of the two is chance.", "The measured Néel temperature is 67 K, from the electrical resistivity, on a single crystal (Ott et al., Physical Review B, 1985).", "The measured Sommerfeld coefficient is 52 mJ/K² per mole of formula units (quoted by Fujimori et al., arXiv:1709.06235, 2017).", "A measured enthalpy of formation is usually for about 298 K, and from the elements in their standard states. It includes zero-point motion and the heat that the compound and its elements take up from 0 K, which a calculated formation energy leaves out.", "A real order can be non-collinear, or repeat over a longer distance than any of the few arrangements that are calculated.", "An ordered moment that is measured by neutrons includes the orbital part, and in an antiferromagnet is lowered by zero-point fluctuations of the spins, while a calculated one is the spin within a sphere.", "Measured: Sommerfeld coefficient 12.5 mJ/(K²·mol of atoms) (AuCu3 type, approximate value).", "Measured: Sommerfeld coefficient 13.5 mJ/(K²·mol of atoms).", "Measured: band gap 0 eV (Cu3Au type, a metal, no gap).", "Measured: density 9.686 g/cm³ (Cu3Au type, X-ray density).", "Measured: formation enthalpy -153 kJ/mol (298.15 K, liquid gallium solution calorimetry).", "Measured: volume 19.16 Å³/atom (diffraction)."], "structure": {"cell": {"a": 4.256}, "sites": [["U", "1a", 0, 0, 0], ["Ga", "3c", 0, 0.5, 0.5]], "relaxed_in": "r²SCAN", "before_relaxation": {"source": "a measured one from the Crystallography Open Database", "space_group": "Pm-3m", "cell": {"a": 4.247}, "sites": [["U", "1a", 0, 0, 0], ["Ga", "3c", 0, 0.5, 0.5]]}}, "notes_on_the_results": {"notes": ["The formation energy is relative to α-U and α-Ga.", "Learned potentials relaxed some other structures of this formula and put them higher, and DFT didn't calculate them, so one may still be lower. The nearest are in space groups R-3m and P6_3/mmc, and are estimated to lie about 25 and 60 meV per atom higher.", "The relaxed crystal is itself among the listed phases, and the Materials Project or the COD lists a sample in its space group."]}, "run_times": {"relaxation_and_ground_state": ["r²SCAN single point, 9 runs: from 4 s (4 atoms, 9×9×9 k-mesh, light settings) to 57 s (8 atoms, 432 k-points, spin-polarised, light settings) on 4 vCPUs (AMD EPYC), summing to 2.9 min.", "r²SCAN relaxation, 2 runs (spin-polarised): 24 s (4 atoms, 500 k-points, 4 steps) and 51 s (8 atoms, 6×6×6 k-mesh, 5 steps) on 4 vCPUs (AMD EPYC).", "r²SCAN relaxation (4 atoms, 2,916 k-points, spin-polarised, 4 steps): 24 s on 16 vCPUs (AMD EPYC).", "r²SCAN single point with band energies (8 atoms, 8×8×8 k-mesh, bands at 68 k-points, spin-polarised): 16 s on 16 vCPUs (AMD EPYC).", "r²SCAN single point with density of states (8 atoms, 5×5×5 k-mesh, 10×10×10 k-mesh for the density of states, spin-polarised): 15 s on 4 vCPUs (AMD EPYC).", "r²SCAN+SOC single point with density of states (8 atoms, 5×5×5 k-mesh, 10×10×10 k-mesh for the density of states): 59 s on 16 vCPUs (AMD EPYC).", "Together these used 44 vCPU-minutes."]}}